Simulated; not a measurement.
{"formula": "TaW", "space_group": "Imma", "property": "shifts of the vibrations at Γ with pressure", "method": {"name": "harmonic modes at Γ, from force constants by perturbation theory in r²SCAN, in cells with 2% less and more volume, with the shape and atoms relaxed", "program": "The DFT code, with our own scripts for the modes and their slopes", "known_error": "In our only test on a metal, Sb, the slope was nearly twice the measured one, while in 14 insulators without moments, half of 62 measured slopes, all under 10 cm⁻¹ per GPa, were met within 0.4."}, "notes": ["A Grüneisen parameter is −d ln ν/d ln V, and a slope is that times the frequency over the bulk modulus, both at zero pressure and 0 K.", "In our tests, two codes' Grüneisen parameters differed by up to 0.15 for lines above 170 cm⁻¹, and mostly by up to 0.4 for those from 90 to 150, and none under 90 was compared. For a line near 90 cm⁻¹ that pressure softens fast, they were −5.9 and −4.4.", "In our tests on 20 non-magnetic metals in r²SCAN, 1.5 times the k-points along each axis changed the highest line's Grüneisen parameter by 3% or less in 18, and by 10 and 14% in the other two.", "The k-points can move a metal's low modes far: in our tests a denser mesh raised one by half in one metal, and made a large imaginary one real in another.", "The values leave out spin–orbit coupling."], "caution": "Some of these results are doubtful; see the notes after them.", "values": {"highest_mode_slope_cm-1_per_GPa": 1.8, "highest_mode_gruneisen_parameter": 2.22, "least_gruneisen_parameter_of_modes_from_50_cm-1": 1.2, "modes": [{"frequency_cm-1": 135, "symmetry": "B3g", "allowed_in": "Raman", "gruneisen_parameter": 1.2, "slope_cm-1_per_GPa": 0.6, "kinetic_energy_and_motion": "W 51%, Ta 49%"}, {"frequency_cm-1": 151, "symmetry": "B2g", "allowed_in": "Raman", "gruneisen_parameter": 1.6, "slope_cm-1_per_GPa": 0.9, "kinetic_energy_and_motion": "Ta 57%, W 43%"}, {"frequency_cm-1": 157, "symmetry": "B1u", "allowed_in": "infrared", "gruneisen_parameter": 1.5, "slope_cm-1_per_GPa": 0.9, "kinetic_energy_and_motion": "Ta 50%, W 50%"}, {"frequency_cm-1": 167, "symmetry": "Ag", "allowed_in": "Raman", "gruneisen_parameter": 1.2, "slope_cm-1_per_GPa": 0.8, "kinetic_energy_and_motion": "Ta 62%, W 38%"}, {"frequency_cm-1": 176, "symmetry": "B3u", "allowed_in": "infrared", "gruneisen_parameter": 1.61, "slope_cm-1_per_GPa": 1.1, "kinetic_energy_and_motion": "Ta 50%, W 50%"}, {"frequency_cm-1": 177, "symmetry": "B2g", "allowed_in": "Raman", "gruneisen_parameter": 1.68, "slope_cm-1_per_GPa": 1.2, "kinetic_energy_and_motion": "W 57%, Ta 43%"}, {"frequency_cm-1": 198, "symmetry": "B3g", "allowed_in": "Raman", "gruneisen_parameter": 2.08, "slope_cm-1_per_GPa": 1.6, "kinetic_energy_and_motion": "Ta 51%, W 49%"}, {"frequency_cm-1": 200, "symmetry": "B2u", "allowed_in": "infrared", "gruneisen_parameter": 2.1, "slope_cm-1_per_GPa": 1.6, "kinetic_energy_and_motion": "Ta 50%, W 50%"}, {"frequency_cm-1": 202, "symmetry": "Ag", "allowed_in": "Raman", "gruneisen_parameter": 2.22, "slope_cm-1_per_GPa": 1.8, "kinetic_energy_and_motion": "W 62%, Ta 38%"}], "bulk_modulus_GPa": 255, "percent_change_of_axes_for_1_percent_of_volume": {"a": 0.33, "b": 0.3, "c": 0.38}}, "structure": {"cell": {"a": 3.219, "b": 4.527, "c": 9.244}, "sites": [["Ta", "4e", 0, 0.25, 0.12], ["W", "4e", 0, 0.25, 0.6306]], "relaxed_in": "r²SCAN", "starting_structure": "a calculated one from the Open Quantum Materials Database"}, "ground_state": {"method": "r²SCAN", "program": "dft", "energy_above_hull_meV_per_atom": 0, "magnetic_order": "none"}, "notes_on_the_results": {"notes": ["If it's really a metal, free electrons largely hide the infrared lines.", "A separate calculation of its harmonic spectrum, by frozen waves, found no imaginary mode at its own wavevectors."]}, "run_times": {"this_property": ["r²SCAN relaxation in a fixed cell, 8 runs (4 atoms, 3,456 k-points): from 10 s to 17 s (both of those: 2 steps) on 16 vCPUs (AMD EPYC), summing to 1.7 min.", "r²SCAN DFPT Γ-point phonons with their ground state, 3 runs (4 atoms, 3,000 k-points): 3.8 to 4.0 min each on 16 vCPUs (AMD EPYC), summing to 12 min.", "Together these used 3.6 vCPU-hours."]}}